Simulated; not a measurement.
{"formula": "Mg6ZnCrO8", "space_group": "P4/mmm", "property": "magnetic ordering temperature, exchange couplings and magnons", "method": {"name": "r²SCAN linear response, with a classical Monte Carlo", "program": "The DFT code and UppASD 6.0.2"}, "notes": ["These values belong to the calculated collinear order, which may well not be the real one, and another order would have others.", "The spins are turned slightly, with all the electrons free to relax, and the energy is mapped on E = −Σ J e·e over pairs of unit vectors, so a positive J favours parallel spins.", "The response leaves out the U with which the crystal was relaxed.", "The Curie–Weiss temperature is much rougher than an ordering temperature, and can have the wrong sign where couplings compete.", "A coupling's neighbours are the number of such pairs that an atom of its first site has, on average.", "The remaining notes are on the crystal's structure and ground state.", "r²SCAN+U can choose the wrong magnetic order, or give one to a crystal that really has none."], "caution": "Some of these results are doubtful; see the notes after them.", "structure": {"cell": {"a": 4.263, "c": 8.395}, "sites": [["Mg", "1a", 0, 0, 0], ["Mg", "1c", 0.5, 0.5, 0], ["Mg", "4i", 0, 0.5, 0.2505], ["Zn", "1b", 0, 0, 0.5], ["Cr", "1d", 0.5, 0.5, 0.5], ["O", "2e", 0, 0.5, 0.5], ["O", "2f", 0, 0.5, 0], ["O", "2g", 0, 0, 0.247], ["O", "2h", 0.5, 0.5, 0.248]], "relaxed_in": "r²SCAN+U (U = 1 eV on Cr)", "starting_structure": "a calculated one from the Materials Project"}, "values": {"curie_temperature_K": 261, "mean_field_temperature_K": 531, "curie_weiss_temperature_K": 531, "model_keeps_the_order": true, "magnon_bandwidth_meV": 132, "spin_wave_stiffness_meV_Å2": 102, "exchange_stiffness_pJ_per_m": 1.1, "mean_spins_with_what_they_induce_μB": {"Cr": 3.97}, "chief_couplings": [{"pair": "Cr–Cr", "distance_Å": 4.26, "neighbours": 4, "J_meV": 33.1}, {"pair": "Cr–Cr", "distance_Å": 6.03, "neighbours": 4, "J_meV": 0.6}, {"pair": "Cr–Cr", "distance_Å": 8.53, "neighbours": 4, "J_meV": 0.9}, {"pair": "Cr–Cr", "distance_Å": 9.42, "neighbours": 8, "J_meV": 0.02}]}, "ground_state": {"method": "r²SCAN+U", "program": "dft", "energy_above_hull_meV_per_atom": 111, "magnetic_order": "ferromagnetic", "kind_of_order_is_decided_in_this_method": false}, "notes_on_the_results": {"notes": ["An oxide or a halide without a gap is often a false metal, whose couplings can be far from the real crystal's.", "In this calculation it is a metal.", "All of one atom's couplings add up to: Cr +137 meV. The model fades them out between 12 and 24 Å, and each sum is of the faded ones, though the chief couplings are given whole.", "In the model this order is stable against every small turn, so no spiral, canting or other order lies lower.", "In one direction its order has next to no stiffness, since its layers or chains are hardly coupled or since couplings cancel, and a lone layer or chain of such spins never quite orders. So the Monte Carlo's figure is only an estimate: the temperature at which the order spreads across the finite sample that was simulated, or across one of its layers. Whether and where the real crystal orders would depend on its anisotropy and on quantum fluctuations, which are left out.", "The magnons are from linear spin-wave theory without anisotropy. Their stiffness is the geometric mean of three principal values that run from 11 to 320 meV Å². The higher magnons would be broadened by the electrons' spin flips.", "The response is on a k-mesh of 576 points, with a smearing of 0.1 eV.", "A metal's distant couplings converge slowly. In our test on 142 metals of up to 16 atoms, by the force theorem, a k-mesh 1.5 times as fine, with the couplings faded out by 36 Å, changed the mean-field temperature by a median 1%. It changed those stiffnesses and magnon speeds that we would give as values by a median 3%, and one in ten by over 14%, and it reversed the order's stability against small turns in 9 of the metals.", "The remaining notes are on the crystal's structure and ground state.", "The magnetic order is undecided, since the lowest states are too close to rank with confidence.", "The Cr ions lie on a symmetry axis and, by a rough count from the net moment, may have their d level partly filled, and no run started from a Jahn–Teller distortion that alternates from ion to ion. So r²SCAN+U could have missed a gap that needs such a distortion, or an order of the orbitals or charges.", "The ground state's Fermi level lies about 1.6 eV above a gap of about 0.6 eV, with 1 electron between them for every 16 atoms.", "The crystal comes out as a metal with its U, which suits insulators: a U favours moments, and an order of charges or orbitals that would open a gap can be missed."]}, "run_times": {"this_property": ["r²SCAN single point (16 atoms, 100 k-points, spin-polarised, light settings): 16 s on 4 vCPUs (AMD EPYC).", "r²SCAN single point with exchange couplings (16 atoms, 576 k-points, spin-polarised): 7.2 min on 4 vCPUs (Intel Xeon).", "UppASD, classical Heisenberg Monte Carlo temperature scan with the model's ground state and spin waves (1 spin and 186 couplings per cell, supercells of some thousands of spins): 3.2 min on 2 vCPUs (Intel Xeon).", "Together these used 36 vCPU-minutes."]}}